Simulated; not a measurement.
{"formula": "Hf2Cu", "space_group": "I4/mmm", "property": "relaxed structure and ground state", "method": {"name": "r²SCAN+D3", "program": "dft", "in_general": "The crystal is relaxed with density functional theory in a plane-wave PAW code, using r²SCAN+D3, with spin. That is r²SCAN, a meta-GGA functional, with the D3(BJ) correction for dispersion forces. DFT starts from a learned potential's guess (PET-MAD or PET-OMat) where that lies near the starting structure, and from the starting structure too where the guess goes far. A few collinear magnetic orders are tried wherever a moment survives, and the relaxation keeps the starting symmetry unless such an order lowers it. All this is at 0 K, for perfectly ordered crystals, without zero-point energy, spin–orbit coupling or a Hubbard U. D3 adds an attraction between pairs of atoms, whose strength goes by their elements and their numbers of neighbours. It is used with Becke–Johnson damping and without its three-body term. D4 has one, but its pair terms differ too, since they depend on charges and have other fitted numbers. In the binding between layers, chains or molecules, that difference outweighed the triples in about half of 38 crystals that we compared. For some elements the pairs' strength can change abruptly with the number of neighbours, which put steps of up to 75 meV per atom in the energies of their measured crystals as we scaled the cells. Such steps turned up with Cr, Mn, Fe, Co, Ni, Ge, Mo, Tc, Ru, Pd, In, Sn, W, Re, Tl and Pb, though seldom with some of them."}, "structure": {"cell": {"a": 3.143, "c": 11.08}, "sites": [["Hf", "4e", 0, 0, 0.3442], ["Cu", "2a", 0, 0, 0]], "relaxed_in": "r²SCAN+D3", "starting_structure": "a measured one from the Crystallography Open Database", "before_relaxation": {"space_group": "I4/mmm", "cell": {"a": 3.17, "c": 11.133}, "sites": [["Hf", "4e", 0, 0, 0.34], ["Cu", "2a", 0, 0, 0]]}}, "values": {"volume_Å3_per_atom": 18.24, "density_g_per_cm3": 12.76, "formation_energy_eV_per_atom": -0.146, "band_gap_eV": 0.0, "magnetic_order": "none"}, "measured": ["Measured at an unlisted temperature: a = 3.170 Å and c = 11.133 Å (Transactions of the Metallurgical Society of AIME 224, 195, 1962; COD 1524980). The relaxed volume is 2.2% smaller. In the measured cell, the relaxed fractional coordinates put every atom within 0.05 Å of its measured place."], "notes_on_the_results": {"notes": ["Relaxed Hf₂Cu: space group I4/mmm, 3 atoms in the primitive cell, 18.24 Å³ per atom, 12.76 g/cm³", "Neighbours: Hf has 4 Cu at 2.81 Å and 9 Hf (4 at 3.05, 4 at 3.14 and 1 at 3.45 Å). Cu has 8 Hf at 2.81 Å and 4 Cu at 3.14 Å [distorted cuboctahedron].", "Formation energy: −0.146 eV per atom, from hcp Hf (space group P6_3/mmc) and fcc Cu (space group Fm-3m).", "Magnetism: no moments. No lower state came from starting with parallel spins.", "Band gap (r²SCAN+D3): none, so it is a metal. The density of states at the Fermi level, averaged over about 0.1 eV, is 0.46 per eV per atom."]}, "run_times": {"this_calculation": ["r²SCAN+D3 single point, 4 runs (3 atoms): from 2 s (576 k-points, light settings) to 23 s (576 k-points, spin-polarised, light settings) on 4 vCPUs, summing to 43 s.", "r²SCAN+D3 relaxation (3 atoms, 800 k-points, 6 steps): 33 s on 4 vCPUs (AMD EPYC).", "r²SCAN+D3 relaxation (3 atoms, 3,888 k-points, 7 steps): 24 s on 16 vCPUs (AMD EPYC).", "r²SCAN+D3 single point with band energies (3 atoms, 800 k-points, bands at 346 k-points): 21 s on 4 vCPUs (Intel Xeon).", "s-dftd3, D3 dispersion energies at several volumes (3 atoms): 2 s on 4 vCPUs (AMD EPYC).", "Together these used 13 vCPU-minutes."]}}